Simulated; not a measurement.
{"formula": "Pd2Ag5Au4", "space_group": "P2/m", "property": "relaxed structure and formation energy", "method": {"name": "r²SCAN", "program": "dft", "known_error": "On alloys and other crystals with few anions or none in our tests, it missed measured formation enthalpies by 0.05 eV per atom and volumes by 1.5% on average. Its competing phases and elements may have used any of our builds. Put on one zero, their energies agreed within 0.13 meV per atom in nine of ten, but about one magnetic run in fifty ended in another state."}, "notes": ["A learned potential took the relaxation's first steps, and DFT finished it. No distortion of lower symmetry was looked for, except any that an order of spins or orbitals brings, so the crystal may be unstable against one.", "The values with spin–orbit coupling rest on a further run, with no atom moved. All the others leave it out.", "The hull is built from a list of measured and predicted phases of these elements, in the same method. Most of those were relaxed by a learned potential and then loosely by DFT, which in a few left the potential's cell as it was.", "In our tests the cohesive energies of 22 transition metals missed by 0.4 eV per atom on average, and a compound carries its elements' errors in proportion.", "The states at the Fermi level are averaged over about 0.1 eV.", "A label such as Ag1 counts that element's sites, in the structure's order.", "The formation energy is relative to fcc Pd (ferromagnetic in r²SCAN, unlike the real metal; the moments lower that metal by about 10 meV per Pd atom), fcc Ag and fcc Au.", "Our list of phases has no other structure of this formula, so none was compared."], "structure": {"cell": {"a": 7.294, "b": 2.821, "c": 9.286, "beta": 94.58}, "sites": [["Pd", "2m", 0.4309, 0, 0.3624], ["Ag", "1a", 0, 0, 0], ["Ag", "2m", 0.0557, 0, 0.3079], ["Ag", "2m", 0.3155, 0, 0.8426], ["Au", "2n", 0.2309, 0.5, 0.5664], ["Au", "2n", 0.3179, 0.5, 0.1132]], "relaxed_in": "r²SCAN", "before_relaxation": {"source": "a calculated one from the Alexandria database", "space_group": "P2/m", "cell": {"a": 7.349, "b": 2.867, "c": 9.364, "beta": 94.77}, "sites": [["Pd", "2m", 0.4323, 0, 0.3625], ["Ag", "1a", 0, 0, 0], ["Ag", "2m", 0.0561, 0, 0.3069], ["Ag", "2m", 0.3152, 0, 0.8422], ["Au", "2n", 0.2288, 0.5, 0.5647], ["Au", "2n", 0.3196, 0.5, 0.1129]]}}, "values": {"formation_energy_eV_per_atom": -0.049, "energy_above_hull_meV_per_atom": 61, "cohesive_energy_eV_per_atom": 3.34, "band_gap_eV": 0.0, "states_at_fermi_level_per_eV_per_atom": 0.29, "unenhanced_sommerfeld_coefficient_mJ_per_K2_per_mol_of_atoms": 0.69, "density_g_per_cm3": 13.42, "volume_Å3_per_atom": 17.32, "magnetic_order": "none", "formation_energy_with_spin_orbit_eV_per_atom": -0.049, "band_gap_with_spin_orbit_eV": 0.0, "states_at_fermi_level_with_spin_orbit_per_eV_per_atom": 0.3, "dimensions_of_bonding": 3, "is_polar": false, "nearest_neighbours_Å": {"Pd–Pd": 2.67, "Pd–Ag": 2.74, "Pd–Au": 2.78, "Ag–Ag": 2.82, "Au–Au": 2.82}, "neighbours": {"Pd": "3 Pd (1 at 2.67 and 2 at 2.82 Å), 2 Ag at 2.74 and 2.76 Å and 6 Au (2 at 2.78, 2 at 2.85 and 2 at 2.87 Å)", "Ag1": "6 Ag (4 at 2.82 and 2 at 2.86 Å) and 4 Au at 2.84 Å", "Ag2": "1 Pd at 2.74 Å, 4 Ag (2 at 2.82, 1 at 2.86 and 1 at 2.95 Å) and 6 Au (2 at 2.85, 2 at 2.98 and 2 at 3.08 Å)", "Ag3": "1 Pd at 2.76 Å, 4 Ag (3 at 2.82 and 1 at 2.95 Å) and 6 Au (2 at 2.88, 2 at 2.95 and 2 at 3.02 Å)", "Au1": "2 Au at 2.82 Å, 6 Ag (2 at 2.85, 2 at 2.95 and 2 at 2.98 Å) and 4 Pd (2 at 2.85 and 2 at 2.87 Å)", "Au2": "2 Pd at 2.78 Å, 2 Au at 2.82 Å and 8 Ag at 2.84 to 3.08 Å"}, "lowest_mixture_of_other_formulas": [{"formula": "Pd2Ag4Au3", "space_group": "C2/m", "share_of_atoms": 0.669, "formation_energy_eV_per_atom": -0.115, "structure_is_from": "Alexandria"}, {"formula": "PdAg6Au5", "space_group": "Immm", "share_of_atoms": 0.297, "formation_energy_eV_per_atom": -0.095, "structure_is_from": "Alexandria"}, {"formula": "PdAgAu2", "space_group": "P4/mmm", "share_of_atoms": 0.033, "formation_energy_eV_per_atom": -0.122, "structure_is_from": "Alexandria"}], "energy_above_that_mixture_meV_per_atom": 61}, "notes_on_the_results": {"notes": ["No lower state came from starting with parallel or opposed spins."]}, "run_times": {"relaxation_and_ground_state": ["The learned potential PET-MAD, first guess at the structure, which DFT may not use (11 atoms): 11 s on 4 vCPUs (AMD EPYC).", "r²SCAN single point, 5 runs (11 atoms): from 13 s (168 k-points, light settings) to 26 s (48 k-points, spin-polarised) on 4 vCPUs, summing to 85 s.", "r²SCAN single point, 9 runs: from 8 s (11 atoms, 168 k-points, spin-polarised, light settings) to 25 s (22 atoms, 96 k-points, spin-polarised, light settings) on 16 vCPUs, summing to 2.5 min.", "r²SCAN relaxation, 2 runs (11 atoms): 11 s (192 k-points, 5 steps) and 24 s (462 k-points, 4 steps) on 16 vCPUs (AMD EPYC).", "r²SCAN single point with band energies (11 atoms, 240 k-points, bands at 332 k-points): 17 s on 16 vCPUs (AMD EPYC).", "r²SCAN single point with density of states (11 atoms, 96 k-points, 768-point k-mesh for the density of states): 14 s on 16 vCPUs (AMD EPYC).", "r²SCAN+SOC single point with density of states (11 atoms, 96 k-points, 768-point k-mesh for the density of states): 47 s on 16 vCPUs (AMD EPYC).", "Together these used 76 vCPU-minutes."]}}